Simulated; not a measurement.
{"material": "amorphous Sb₃₃Te₅₂Se₁₅", "family": "selector and phase-change alloys", "design": {"base": "Te", "second": "Sb", "second_percent": 33, "third": "Se", "third_percent": 15, "fourth": null, "fourth_percent": 0}, "nominal_atomic_percent": {"Sb": 33.0, "Se": 15.0, "Te": 52.0}, "method": "One cell of this glass, which learned potentials quenched from the melt and DFT then relaxed. One cell's values scatter about the glass's. The melts were cooled under a load, which was chosen to bring six trial glasses near their measured densities. So fast a quench leaves more disorder than a real glass has, and the composition may really crystallise or unmix. VASP then calculated the cells in r²SCAN+rVV10 at one k-point, without spin. A cell counts as relaxed if no force is over 0.15 eV/Å. A learned potential proposes how the ions follow a strain or a field, and directions in which it slides are pinned. That can leave one cell's modulus a fifth too high. The moduli are Voigt's averages, an upper bound. Neighbours are counted within 0.4 Å of the sum of their covalent radii but not across four-membered rings, and their means are over the atoms. The mean bond length averages each kind of bond's median. The formation energy is from the elements' crystals and molecules, whose runs had their own cutoff and k-meshes, with no correction. The electrons' responses are plain r²SCAN's. The spectrum is of independent electrons on a finer mesh, with the empty bands raised by HSE06's shift. Tauc's line is fitted where α is 100,000 to 400,000 per cm. The index is at 1550 nm, from that spectrum alone. The index leaves out the defects' absorption, below the Tauc gap or under 0.25 eV in r²SCAN. A nearly gapless cell's index can be a fifth from the others'.", "check_against_measurements": {"summary": "Against measurements on chalcogenide films and glasses, this method's mean error, and its root-mean-square error in a change, were: density 3% low and 4% (32 cases, and 1 with no value); Young's modulus 14% low and 20% (32 cases); index 7% high and 11% (18 cases); dielectric constant κ 4% high and 24% (8 cases, and 2 with no value); Tauc gap 22% low and 29% (27 cases). Over amorphous materials of all sorts, they were 1% high and 2% for 50 bond lengths, and 1% high and 13% for 53 coordination numbers. Between like materials the Tauc gap did no better than predicting no change. There were too few cases to judge dielectric constant κ. No formation energy or thermal conductivity was compared.", "properties": {"density": {"bar": "met", "least_change_taken_as_resolved": "10%"}, "Young's modulus": {"bar": "missed, with an error in a change of 20%, against a bar of 13% and 44% for predicting no change", "least_change_taken_as_resolved": "22%"}, "refractive index": {"bar": "missed, with an error in a change of 11%, against a bar of 3.5% and 22% for predicting no change", "least_change_taken_as_resolved": "13%"}, "mean bond length": {"bar": "missed, with an error in a change of 2.7% among films, against a bar of 2% and 22% for predicting no change", "least_change_taken_as_resolved": "4%"}, "mean coordination number": {"bar": "missed, with an error in a change of 13% (15% among films), against a bar of 10% and 69% for predicting no change", "least_change_taken_as_resolved": "17%"}}, "failed": {"Tauc gap, between like materials": "an error in a change of 29%, against a bar of 9% and 24% for predicting no change"}}, "atoms_in_the_cell": {"Sb": 34, "Se": 15, "Te": 53}, "density_g_per_cm3": 5.756, "youngs_modulus_gpa": 19.253, "mean_coordination": 2.569, "mean_bond_length_angstrom": 2.831, "formation_energy_ev_per_atom": -0.032, "static_dielectric_constant": 42.04, "refractive_index": 4.527, "tauc_gap_ev": 0.827, "bulk_modulus_gpa": 16.629, "shear_modulus_gpa": 7.365, "electronic_dielectric_constant": 16.93, "hse06_gap_between_levels_at_gamma_ev": 0.866, "failures": [], "structure_from_the_learned_potential": {"cubic_cell_side_angstrom": 14.988, "positions_angstrom": {"Sb": [[5.744, 0.152, 6.236], [3.912, 2.64, 1.769], [4.966, 11.157, 12.281], [9.833, 0.548, 7.79], [2.492, 3.9, 9.557], [13.744, 6.462, 13.466], [8.311, 8.138, 4.577], [2.055, 9.02, 5.041], [9.383, 6.918, 8.019], [13.436, 14.914, 2.205], [13.695, 1.115, 9.086], [4.78, 0.942, 9.998], [10.614, 11.675, 1.946], [14.422, 6.65, 3.112], [2.922, 4.94, 0.225], [12.236, 13.179, 5.611], [14.816, 13.876, 13.436], [14.713, 11.17, 3.298], [7.119, 14.188, 2.743], [6.255, 9.605, 0.961], [6.394, 9.723, 8.654], [2.408, 8.704, 14.925], [3.16, 12.813, 5.062], [1.358, 13.261, 10.058], [0.226, 2.768, 13.498], [3.532, 13.355, 0.812], [2.997, 4.534, 5.059], [14.452, 9.974, 12.13], [6.135, 5.12, 9.22], [8.96, 6.384, 14.618], [11.626, 12.493, 9.567], [10.673, 3.285, 4.457], [5.555, 0.178, 13.735], [11.3, 4.904, 1.171]], "Se": [[4.215, 13.931, 11.685], [6.969, 6.018, 6.427], [12.487, 8.31, 12.035], [1.708, 11.16, 6.509], [6.837, 0.142, 8.608], [7.959, 0.509, 4.912], [0.654, 0.442, 11.384], [4.611, 14.733, 3.026], [9.199, 4.138, 2.499], [9.327, 9.225, 6.794], [0.361, 4.457, 0.532], [4.46, 3.397, 7.897], [11.11, 14.416, 3.591], [14.31, 13.639, 8.41], [12.951, 12.144, 12.014]], "Te": [[13.011, 3.206, 2.828], [1.366, 7.303, 12.684], [12.134, 6.799, 9.17], [9.703, 12.73, 7.174], [11.04, 9.47, 0.143], [2.327, 6.438, 3.002], [6.066, 7.051, 2.196], [3.006, 3.016, 13.008], [9.793, 11.245, 11.397], [3.846, 10.18, 9.879], [7.179, 1.532, 1.12], [10.959, 0.421, 10.388], [5.466, 3.972, 3.754], [5.775, 12.313, 6.005], [9.889, 1.008, 0.781], [8.413, 9.246, 14.099], [11.323, 5.907, 5.411], [2.97, 11.245, 2.627], [7.899, 3.638, 6.455], [7.137, 12.911, 14.418], [14.094, 4.45, 11.475], [5.187, 8.449, 13.4], [7.717, 7.725, 10.267], [1.308, 6.138, 8.314], [2.297, 11.325, 13.703], [7.339, 11.866, 10.308], [5.532, 8.997, 4.877], [2.884, 14.688, 8.148], [3.961, 6.25, 10.565], [12.524, 9.963, 8.341], [6.168, 3.855, 11.907], [12.617, 0.612, 13.822], [11.186, 7.352, 3.017], [1.04, 2.102, 7.316], [14.566, 8.764, 1.185], [10.103, 5.759, 12.177], [11.957, 10.567, 4.198], [1.9, 2.281, 3.697], [14.97, 13.919, 4.411], [1.403, 0.25, 0.657], [9.952, 13.875, 13.898], [8.16, 10.728, 3.244], [11.942, 4.182, 8.175], [3.816, 7.484, 6.697], [9.208, 3.68, 8.958], [14.447, 8.106, 5.571], [12.38, 1.14, 6.524], [6.374, 5.32, 14.908], [14.776, 4.567, 6.548], [13.567, 12.286, 0.949], [10.194, 3.367, 13.764], [0.08, 9.924, 9.349], [7.494, 1.38, 11.99]]}}, "structure_relaxed_by_dft": {"cubic_cell_side_angstrom": 15.164, "positions_angstrom": {"Sb": [[5.691, 0.266, 6.306], [4.082, 2.886, 1.688], [5.238, 11.425, 12.234], [10.045, 0.536, 7.747], [2.338, 4.138, 9.748], [13.99, 6.595, 13.793], [8.437, 8.128, 4.301], [2.457, 9.178, 5.196], [9.283, 7.215, 7.954], [13.529, 14.926, 2.212], [14.031, 1.074, 9.073], [4.882, 0.963, 10.191], [10.645, 11.83, 1.971], [14.745, 6.816, 3.249], [2.936, 5.165, 0.172], [12.441, 13.25, 5.684], [15.025, 13.987, 13.589], [14.697, 11.083, 3.17], [7.107, 14.329, 2.983], [6.272, 9.635, 0.796], [6.625, 10.452, 8.497], [2.759, 8.875, 14.726], [3.176, 13.003, 5.01], [1.381, 13.398, 10.164], [0.181, 2.833, 13.834], [3.596, 13.521, 0.845], [2.894, 4.54, 5.001], [14.698, 10.082, 12.179], [6.148, 5.293, 9.438], [8.885, 6.43, 14.943], [11.762, 12.571, 9.713], [10.84, 3.475, 4.705], [5.824, 0.091, 14.012], [11.317, 4.737, 1.215]], "Se": [[4.366, 14.128, 11.894], [7.085, 6.104, 6.68], [12.675, 8.45, 12.294], [2.013, 11.314, 6.642], [6.84, 0.195, 8.641], [7.869, 0.764, 4.979], [0.771, 0.356, 11.547], [4.579, 14.994, 2.956], [9.29, 4.098, 2.716], [9.407, 9.368, 6.523], [0.369, 4.646, 0.584], [4.447, 3.58, 8.243], [11.245, 14.444, 3.676], [14.548, 13.747, 8.487], [13.243, 12.3, 12.017]], "Te": [[13.035, 3.136, 2.893], [1.328, 7.413, 12.7], [12.349, 6.815, 9.747], [9.77, 12.975, 7.223], [10.956, 9.468, 0.292], [2.408, 6.609, 3.021], [6.186, 7.114, 2.072], [2.912, 3.123, 13.195], [9.893, 11.507, 11.623], [4.096, 10.584, 9.77], [7.449, 1.397, 1.213], [11.152, 0.162, 10.364], [5.468, 4.102, 3.852], [5.894, 12.629, 5.798], [10.131, 0.771, 0.804], [8.494, 9.24, 14.163], [11.481, 6.164, 5.515], [2.997, 11.348, 2.656], [8.091, 3.669, 6.847], [7.358, 12.975, 14.666], [14.116, 4.507, 11.814], [5.237, 8.489, 13.288], [7.649, 8.25, 10.087], [0.883, 6.149, 8.229], [2.442, 11.509, 13.684], [7.592, 12.629, 10.637], [5.684, 8.955, 6.029], [2.969, 14.88, 8.34], [3.924, 6.373, 10.76], [12.6, 9.449, 8.602], [6.307, 3.772, 12.233], [12.777, 0.506, 13.879], [11.028, 7.486, 3.076], [1.165, 2.029, 7.377], [14.729, 8.773, 1.189], [10.178, 5.738, 12.602], [12.007, 10.657, 4.229], [1.904, 2.386, 3.408], [15.066, 13.956, 4.362], [1.383, 0.154, 0.675], [10.107, 13.864, 13.942], [8.077, 10.698, 3.138], [12.066, 4.285, 8.311], [3.48, 7.351, 7.065], [9.433, 3.928, 9.287], [14.824, 8.582, 5.464], [12.643, 1.052, 6.538], [6.332, 5.22, 14.826], [14.91, 4.394, 6.393], [13.503, 12.322, 0.834], [10.312, 3.236, 14.092], [0.032, 9.832, 9.373], [7.638, 1.3, 12.098]]}}, "run_times": ["melt and quench on a learned NEP in LAMMPS, and an anneal on PET-MAD-S 1.6, 6 runs (98 to 102 atoms): 712 to 937 s each on 4 vCPUs (Intel Xeon).", "r²SCAN+rVV10 relaxation in VASP, 6 runs (98 to 102 atoms): 1,404 to 3,215 s each on 16 vCPUs (AMD EPYC, Intel Xeon).", "r²SCAN response to a field in VASP, 2 runs (98 to 102 atoms): 4,661 to 6,772 s each on 16 vCPUs (AMD EPYC, Intel Xeon).", "r²SCAN+rVV10 force constants in VASP, 2 runs (98 to 102 atoms): 1,025 to 1,350 s each on 16 vCPUs (AMD EPYC).", "r²SCAN+rVV10 elastic constants in VASP, 6 runs (98 to 102 atoms): 963 to 2,635 s each on 16 vCPUs (AMD EPYC, Intel Xeon).", "HSE06 levels in VASP, 4 runs (98 to 102 atoms): 126 to 289 s each on 16 vCPUs (AMD EPYC, Intel Xeon).", "r²SCAN optical spectrum in VASP, 4 runs (98 to 102 atoms): 425 to 812 s each on 16 vCPUs (AMD EPYC, Intel Xeon).", "r²SCAN response to a field in VASP, with no result, 2 runs: 86 to 15,979 s each on 16 vCPUs (AMD EPYC, Intel Xeon)."]}